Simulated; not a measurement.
{"formula": "InTi5S8", "space_group": "C2/m", "property": "altermagnetism and spin splitting", "method": {"name": "r²SCAN", "program": "dft", "known_error": "Its classing of a given order agreed with a second analysis for all 137 antiferromagnets in our tests, so it is as sure as the calculated order and structure."}, "notes": ["The remaining notes are on the crystal's structure and ground state.", "Without a U, r²SCAN can turn an insulating sulfide or selenide with moments into a metal, as r²SCAN did GaV₄S₈ in our tests, though most such metals had no gap in HSE06 either.", "r²SCAN can give a metal moments that are too large, or that the real one lacks, and can choose the wrong order."], "structure": {"cell": {"a": 17.775, "b": 3.433, "c": 8.907, "beta": 104.56}, "sites": [["In", "2a", 0, 0, 0], ["Ti", "2d", 0, 0.5, 0.5], ["Ti", "4i", 0.1627, 0, 0.4909], ["Ti", "4i", 0.2071, 0, 0.8507], ["S", "4i", 0.076, 0, 0.6636], ["S", "4i", 0.2585, 0, 0.3322], ["S", "4i", 0.3382, 0, 0.0037], ["S", "4i", 0.4125, 0, 0.6729]], "relaxed_in": "r²SCAN", "starting_structure": "a calculated one from the Materials Project"}, "values": {"is_altermagnet": false, "largest_spin_moment_within_a_sphere_μB": 0.56}, "ground_state": {"method": "r²SCAN", "program": "dft", "energy_above_hull_meV_per_atom": 21, "magnetic_order": "antiferromagnetic"}, "notes_on_the_results": {"notes": ["In the calculated order, spins are parallel out to 6.87 Å, and opposed in all of the Ti3–Ti3 pairs at 7.01 Å and in none at 8.37 Å. That leaves out the Ti atoms with smaller moments. An element's sites are numbered as they come in the structure. The real crystal's pattern can be another.", "It isn't an altermagnet, since a translation takes one spin's atoms to the other's, which makes the two spins' bands the same at every k-point. None of the orders that were searched is one."]}}